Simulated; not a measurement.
{"formula": "Tl2GeTe3", "space_group": "Pnma", "property": "Bader charges", "method": {"name": "r²SCAN+rVV10, with Bader's analysis of the density", "program": "our DFT code", "known_error": "In our tests on over 100 crystals, our DFT code's and VASP's mean charges of an element differed by 0.01 e in the median, and by about 0.3 e at most, in perchlorates, where our DFT code's match a calculation with all the electrons."}, "notes": ["Sites are numbered by element in the order of the structure's list, and are given only where an element's atoms differ by 0.05 e or more.", "A Bader charge is not an oxidation state: in a salt it's usually smaller, and in an alloy it also counts how the atoms share the space.", "Our own script averages the atoms' charges, and gives any maximum of the density on a bond between two like atoms of a non-metal or metalloid to those atoms.", "The values leave out spin–orbit coupling.", "The remaining notes are on the crystal's structure and ground state.", "Without spin–orbit coupling, a narrow gap in r²SCAN+rVV10 of a compound of Sb, Te, Hg or Tl can be too wide as well as too narrow.", "With spin–orbit coupling a gap in r²SCAN+rVV10 is usually too narrow, so it needn't be nearer the real one than the gap without."], "caution": "The crystal's structure or ground state is in some doubt; see the notes after the results.", "structure": {"cell": {"a": 8.357, "b": 21.627, "c": 8.59}, "sites": [["Tl", "8d", 0.1712, 0.1682, 0.0212], ["Tl", "8d", 0.2208, 0.008, 0.9539], ["Ge", "8d", 0.1676, 0.1675, 0.5114], ["Te", "4c", -0.0032, 0.25, 0.6712], ["Te", "4c", 0.3272, 0.25, 0.3413], ["Te", "8d", 0.0102, 0.09, 0.3353], ["Te", "8d", 0.1318, 0.609, 0.1878]], "relaxed_in": "r²SCAN+rVV10", "starting_structure": "a calculated one from the Materials Project"}, "values": {"mean_charges_e": {"Tl": 0.45, "Ge": 0.41, "Te": -0.43}, "charges_of_unlike_sites_e": {"Te1": -0.19, "Te2": -0.35, "Te3": -0.54, "Te4": -0.49}, "mean_basin_volumes_Å3": {"Tl": 29.9, "Ge": 19.7, "Te": 38.2}}, "ground_state": {"method": "r²SCAN+rVV10", "program": "our DFT code", "energy_above_hull_meV_per_atom": 0, "magnetic_order": "none"}, "notes_on_the_results": {"notes": ["The remaining notes are on the crystal's structure and ground state.", "Learned potentials relaxed some other structures of this formula and put them higher, and DFT didn't calculate them, so one may still be lower.", "The ground state's band edges weren't searched for again with spin–orbit coupling, so its gap with that may be too wide."]}, "run_times": {"this_property": ["Our DFT code, r²SCAN+rVV10 single point with Bader charges (48 atoms, 32 k-points): 2.3 min on 16 vCPUs (Intel Xeon)."]}}